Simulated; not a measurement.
{"formula": "CaAu2Al2", "space_group": "I4/mmm", "property": "optical response and colour of a metal", "method": {"name": "r²SCAN", "program": "dft", "known_error": "In our tests on 21 metals, its reflectance near 633 nm missed the measured one by 4 percentage points in the median, but by 19 to 28 in copper, TiN and AuAl₂, and in an earlier test by 38 in VN."}, "notes": ["The spectrum is that of independent particles, without local fields or spin–orbit coupling. The free electrons' damping isn't calculated, but taken as 0.1 eV. The transitions between bands are smeared by 0.1 eV, and their lifetimes, which would smooth peaks and dips, are left out.", "A reflectance is a flat surface's at normal incidence, and the colour is that of its mirror reflection in daylight. They and ε are means over polarisations. The film is free-standing and has that mean ε, and the sunlight is AM1.5G. The sphere is far smaller than the wavelength, and a value for a range is a mean over photon energy. The dip is the lowest clear local minimum from 390 to 750 nm, and its place is only rough.", "r²SCAN puts the filled d bands of Au too high, so any transitions from them begin too low, in a true metal by some tenths of an eV.", "The lowest plasmon is taken as the first energy at which ε₁ rises through zero with an ε₂ under 2, or under 5 if that zero is sharp. The strongest peak of energy loss can lie far higher. Over 8 eV ε₁ often grazes zero, so the plasmon can be many eV wide, and another zero could have counted. Its energy hasn't been tested against measurement."], "structure": {"cell": {"a": 4.209, "c": 11.431}, "sites": [["Ca", "2a", 0, 0, 0], ["Au", "4e", 0, 0, 0.3787], ["Al", "4d", 0, 0.5, 0.25]], "relaxed_in": "r²SCAN", "starting_structure": "a calculated one from the Open Quantum Materials Database"}, "values": {"unscreened_plasma_energy_of_free_electrons_eV": 6.31, "least_unscreened_plasma_energy_over_polarisations_eV": 5.38, "polarisation_of_plasmon_and_onset": "across c", "lowest_plasmon_eV": 8.44, "interband_onset_eV": null, "reflectance_percent": {"450 nm": 59, "550 nm": 59, "633 nm": 74, "650 nm": 75}, "permittivity_at_633_nm": {"ε1": -14, "ε2": 12}, "dip_in_reflectance": {"wavelength_nm": 530, "reflectance_percent": 56}, "interband_ε2": {"0.5 eV": 69, "0.75 eV": 27, "1 eV": 23, "1.25 eV": 23, "1.5 eV": 25, "2 eV": 11, "3 eV": 7.4, "5 eV": 5.3}, "plasmonic_quality_−ε1/ε2_at_633_nm": 1.2, "colour_CIELAB": {"L*": 84, "a*": 7, "b*": 3, "C*": 8}, "sunlight_absorbed_by_an_opaque_piece_percent": 28, "daylight_through_a_10_nm_film_percent": 35, "width_of_hyperbolic_range_eV": 0.0, "absorption_of_a_small_sphere_in_water_um2_per_um3": {"400 to 700 nm": 24, "700 to 1350 nm": 3.7}, "mean_interband_ε2_from_800_to_2500_nm": 30}, "ground_state": {"method": "r²SCAN", "program": "dft", "energy_above_hull_meV_per_atom": 0, "magnetic_order": "none"}, "notes_on_the_results": {"notes": ["The free electrons' plasma energy is 6.31 eV (6.7 across c and 5.4 along c). The plasmon is given for light polarised across c, where the crystal conducts best. With the transitions between bands, the lowest plasmon lies at 8.44 eV, where that polarisation's ε₁ rises through zero and ε₂, with the free electrons' part, is 1.9.", "For light polarised across c, the ε₂ of the transitions between bands is already over 1 at 0.3 eV, the lowest energy that is looked at, so no onset is given. A clear window, in which it stays under 1 just above the plasmon, is looked for only where the plasmon lies under 5 eV.", "At 633 nm, depending on the polarisation, it reflects 72% across c and 77% along c, a contrast of 4 points by the unrounded values.", "Between 0.5 and 5 eV, a small sphere of it in water absorbs with its most prominent peak at 2.24 eV, where its cross-section for each volume is 24 μm² per μm³ and ε is −3.9 + 7.6i for the polarisation that absorbs most. By 5 eV that cross-section has risen further, to 81. The sphere's plasmon needs ε₁ near −3.5 and a small ε₂.", "From 1.12 eV to 1.34 eV, ε₁ is negative for one polarisation and positive for another. But to count as hyperbolic it has to be larger in size than ε₂ in both, and no such range is 0.05 eV wide. Within that stretch it comes nearest at 1.24 eV, where ε is −30 + 17i across c and 8.2 + 40i along c."]}, "run_times": {"this_property": ["r²SCAN single point with independent-particle optics (5 atoms, 576 k-points, 64 bands, k·p interpolation between the k-points): 44 s on 4 vCPUs (Intel Xeon)."]}}